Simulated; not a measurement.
{"formula": "Ag9AlS6", "space_group": "P1", "property": "refractive index and optical absorption", "method": {"name": "r²SCAN by independent particles, moved to HSE06's gap, without excitons, local fields, phonons or spin–orbit coupling", "program": "dft", "known_error": "In our tests on 54 crystals with direct gaps over 1.2 eV, it missed the refractive index measured below the gap by 3% on average, while Abbe numbers were about a quarter too high, and absorption near the edge was often only half the measured."}, "notes": ["The onsets share the error of HSE06's gap. In our tests on 80 compounds of Cu or Ag, HSE06 missed the measured gap by 0.35 eV on average, and was usually too narrow.", "The remaining notes are on the crystal's structure and ground state.", "r²SCAN puts Cu's and Ag's filled d levels too high, so such a compound's gap is typically 0.6 to 1.1 eV too narrow, and can close."], "caution": "Some of these results are doubtful; see the notes after them.", "values": {"refractive_index_at_long_wavelengths": 2.86, "electronic_permittivity": 8.2, "refractive_index_at_589_nm": 3.03, "refractive_index_at_589_nm_by_polarisation": {"at 55° from a": 2.98, "at 65° from b": 3.01, "at 26° from b": 3.1}, "birefringence_at_long_wavelengths": 0.071, "birefringence_at_589_nm": 0.118, "abbe_number": null, "onset_of_direct_absorption_at_1_per_μm_eV": 1.08, "onset_above_band_gap_eV": 0.09, "onset_of_direct_absorption_at_10_per_μm_eV": 2.44, "direct_absorption_at_589_nm_per_μm": 7.4, "efficiency_of_an_ideal_solar_cell_0.5_μm_thick_by_direct_absorption_percent": 28.5}, "structure": {"cell": {"a": 7.706, "b": 7.653, "c": 7.661, "alpha": 59.17, "beta": 59.29, "gamma": 59.47}, "sites": [["Ag", "1a", 0, 0, 0], ["Ag", "1a", 0.0409, 0.5417, 0.2891], ["Ag", "1a", 0.0156, 0.9469, 0.4994], ["Ag", "1a", -0.0397, 0.4622, 0.7285], ["Ag", "1a", 0.2572, 0.1721, 0.0219], ["Ag", "1a", 0.4985, 0.5232, 0.9798], ["Ag", "1a", 0.3839, 0.5429, 0.5473], ["Ag", "1a", 0.6576, 0.8262, 0.9453], ["Ag", "1a", 0.8025, 0.3699, 0.2205], ["Al", "1a", 0.4961, 0.0123, 0.4496], ["S", "1a", 0.1361, 0.144, 0.5786], ["S", "1a", 0.2686, 0.7735, 0.1964], ["S", "1a", 0.601, 0.1223, 0.0885], ["S", "1a", 0.6101, 0.1422, 0.5645], ["S", "1a", 0.6387, 0.6508, 0.5661], ["S", "1a", 1.0465, 0.5757, 0.9243]], "relaxed_in": "r²SCAN", "starting_structure": "a calculated one from the Materials Project"}, "ground_state": {"method": "r²SCAN", "program": "dft", "energy_above_hull_meV_per_atom": 1, "magnetic_order": "none"}, "notes_on_the_results": {"notes": ["Every transition is moved up by 0.53 eV, which makes the least direct gap 1.01 eV, as in HSE06. That is also its band gap, to within 0.02 eV.", "The transition across r²SCAN's least direct gap, at Γ, is weak: its Kane energy 2|p|²/m is 0.89 eV, as a mean over polarisations. The first transition at that point whose mean Kane energy is 1 eV or more lies 0.10 eV higher.", "Some polarisation reaches 1 per μm at 1.02 eV, and at 1.34 eV all of them do, a spread of 0.32 eV. The first polarisation lies at 40° from c and the last at 14° from b, 85° apart.", "Up to 8 eV, the mean ε₂, smoothed by 0.1 eV, has peaks of 7.4 at 4.6 eV and 7.4 at 6.4 eV.", "Light of 589 nm lies above the direct gap, so the index there is the real part of a complex one, which we haven't tested and which can change fast with the wavelength. The mean index rises by 0.1217 from 656 to 486 nm, for an Abbe number of 16.7, which doesn't count, since the crystal absorbs at or near those wavelengths.", "Sunlight (AM1.5G) offers 48.9 mA/cm² above the band gap of 0.99 eV, of which a film 500 nm thick on a mirror, with no reflection at its front, absorbs 44.5. With only the radiative loss of a perfect absorber with that gap, a film's efficiency would be 28.5%. That is as uncertain as the absorption near the edge.", "The shift exceeds the gap that it corrects, so the strength of the absorption near the edge is uncertain.", "The remaining notes are on the crystal's structure and ground state.", "The crystal's relaxation moved far from the starting structure."]}, "run_times": {"this_property": ["HSE06 single point with band energies (16 atoms, 60 k-points, bands at 7 k-points): 45 s on 32 vCPUs (AMD EPYC).", "HSE06 single point (16 atoms, 60 k-points): 39 s on 32 vCPUs (Intel Xeon).", "r²SCAN single point with independent-particle optics (16 atoms, 5×5×5 k-mesh, 166 bands, k·p interpolation between the k-points): 69 s on 16 vCPUs (AMD EPYC).", "r²SCAN single point with independent-particle optics (16 atoms, 5×5×5 k-mesh, 1 k-point for the optics, 20 empty bands): 22 s on 16 vCPUs (AMD EPYC).", "Together these used 69 vCPU-minutes."]}}